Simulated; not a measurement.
{"material": "amorphous B₆₅Al₃₅ oxide", "family": "silicate glasses and oxynitrides", "design": {"base": "B", "second": "Al", "second_percent": 35, "third": null, "third_percent": 0, "fourth": null, "fourth_percent": 0, "nitrogen": 0}, "nominal_atomic_percent": {"Al": 14.0, "B": 26.0, "O": 60.0}, "method": "One cell of this glass, which learned potentials quenched from the melt and DFT then relaxed. One cell's values scatter about the glass's. Springs kept the hot anions from pairing. So fast a quench leaves more disorder than a real glass has, and the composition may really crystallise or unmix. VASP then calculated the cells in r²SCAN+rVV10 at one k-point, without spin. A cell counts as relaxed if no force is over 0.15 eV/Å. A learned potential proposes how the ions follow a strain or a field, and directions in which it slides are pinned. That can leave one cell's modulus a fifth too high. The moduli are Voigt's averages, an upper bound. Neighbours are counted within 1.32 times the cation's usual distance to its three nearest anions, and their means are over the cations. The mean bond length averages each kind of bond's median. The formation energy is from the elements' crystals and molecules, whose runs had their own cutoff and k-meshes, with no correction. The electrons' responses are plain r²SCAN's. The spectrum is of independent electrons on a finer mesh, with the empty bands raised by HSE06's shift. Tauc's line is fitted where α is 30,000 to 200,000 per cm, and no gap is given where it ends well below the cells' lowest transitions. The index is at 633 nm, from ε∞ in a finite field, with that spectrum's dispersion.", "check_against_measurements": {"summary": "Against measurements on dense films and bulk glasses of oxides and oxynitrides, this method's mean error, and its root-mean-square error in a change, were: density 1% low and 5% (45 cases); Young's modulus 18% low and 21% (29 cases); index 1% high and 3% (34 cases); dielectric constant κ 3% low and 37% (76 cases); Tauc gap 13% low and 23% (31 cases, and 1 with no value). Over amorphous materials of all sorts, they were 1% high and 2% for 50 bond lengths, and 1% high and 13% for 53 coordination numbers. No formation energy or thermal conductivity was compared.", "properties": {"density": {"bar": "met", "least_change_taken_as_resolved": "12%"}, "Young's modulus": {"bar": "missed, with an error in a change of 21% (23% among films), against a bar of 11% and 64% for predicting no change", "least_change_taken_as_resolved": "26%"}, "refractive index": {"bar": "missed, with an error in a change of 4.1% among films, against a bar of 3.5% and 19% for predicting no change", "least_change_taken_as_resolved": "7%"}, "dielectric constant κ": {"bar": "missed, with an error in a change of 37% (45% among films), against a bar of 15% and 90% for predicting no change", "least_change_taken_as_resolved": "57%"}, "Tauc gap": {"bar": "missed, with an error in a change of 23%, against a bar of 9% and 39% for predicting no change", "least_change_taken_as_resolved": "26%"}, "mean bond length": {"bar": "missed, with an error in a change of 2.7% among films, against a bar of 2% and 22% for predicting no change", "least_change_taken_as_resolved": "4%"}, "mean coordination number": {"bar": "missed, with an error in a change of 13% (15% among films), against a bar of 10% and 69% for predicting no change", "least_change_taken_as_resolved": "17%"}}}, "atoms_in_the_cell": {"Al": 14, "B": 26, "O": 60}, "density_g_per_cm3": 2.261, "youngs_modulus_gpa": 58.201, "mean_coordination": 3.55, "mean_bond_length_angstrom": 1.567, "formation_energy_ev_per_atom": -2.726, "static_dielectric_constant": 4.738, "refractive_index": 1.535, "tauc_gap_ev": 6.802, "bulk_modulus_gpa": 48.814, "shear_modulus_gpa": 22.363, "electronic_dielectric_constant": 2.327, "hse06_gap_between_levels_at_gamma_ev": 6.051, "failures": [], "structure_from_the_learned_potential": {"cubic_cell_side_angstrom": 10.571, "positions_angstrom": {"Al": [[7.972, 4.338, 10.377], [6.359, 1.114, 6.829], [1.821, 0.248, 4.895], [3.628, 10.197, 7.571], [0.606, 10.503, 7.572], [4.502, 9.042, 5.384], [7.141, 2.872, 2.513], [5.363, 3.483, 4.691], [9.137, 1.422, 8.709], [4.518, 8.154, 2.207], [1.551, 2.822, 8.292], [6.323, 6.553, 4.155], [9.787, 9.316, 4.902], [10.552, 4.111, 2.075]], "B": [[10.164, 3.763, 9.881], [0.955, 4.902, 6.461], [1.775, 6.908, 10.447], [1.92, 2.22, 3.062], [0.035, 6.685, 1.629], [4.306, 7.916, 8.28], [2.651, 9.015, 3.089], [8.503, 3.977, 4.047], [5.65, 2.685, 0.079], [4.334, 2.295, 2.156], [8.222, 6.436, 2.23], [4.239, 6.589, 10.35], [7.199, 5.412, 7.829], [0.517, 7.419, 8.364], [9.168, 4.6, 6.355], [8.492, 10.291, 0.203], [4.458, 2.072, 8.629], [5.12, 9.07, 10.246], [0.621, 7.17, 5.791], [5.176, 5.459, 6.498], [8.328, 0.216, 2.816], [9.361, 8.884, 9.118], [3.228, 4.108, 6.161], [6.929, 9.07, 5.586], [5.926, 5.931, 1.383], [6.454, 9.831, 1.438]], "O": [[4.257, 6.777, 8.939], [7.658, 1.328, 3.073], [4.653, 2.142, 0.826], [5.18, 5.608, 0.325], [3.345, 10.404, 5.776], [6.066, 6.033, 7.338], [0.766, 7.326, 0.682], [9.856, 7.633, 8.942], [0.499, 5.706, 2.421], [2.111, 10.189, 8.293], [8.962, 3.649, 2.779], [1.199, 2.945, 2.184], [3.2, 2.48, 8.623], [1.47, 1.803, 4.256], [1.646, 9.667, 3.625], [5.417, 6.553, 2.549], [4.64, 9.136, 8.967], [5.317, 2.904, 2.929], [8.469, 9.088, 10.147], [5.939, 2.434, 5.873], [2.964, 8.847, 1.801], [4.041, 8.303, 6.991], [6.858, 3.154, 0.686], [6.029, 10.074, 5.97], [5.451, 5.368, 5.132], [1.575, 6.955, 9.07], [7.138, 3.927, 4.013], [7.942, 4.836, 6.816], [0.666, 7.752, 7.048], [10.31, 4.789, 7.093], [0.869, 3.776, 9.56], [3.589, 3.551, 5.041], [2.963, 6.467, 0.355], [7.462, 5.39, 9.127], [8.228, 9.059, 5.693], [9.058, 3.21, 9.257], [7.924, 6.551, 3.524], [0.003, 7.752, 4.786], [7.311, 5.662, 1.358], [9.251, 7.001, 1.605], [5.88, 10.064, 0.199], [4.837, 0.944, 7.908], [7.819, 10.19, 1.5], [4.908, 7.933, 0.388], [3.74, 8.415, 3.905], [3.213, 1.814, 2.674], [5.511, 2.715, 9.309], [5.87, 9.292, 2.479], [0.376, 10.342, 5.843], [0.27, 1.649, 7.981], [9.247, 10.099, 3.43], [9.687, 4.395, 0.474], [1.888, 3.898, 6.757], [4.013, 4.916, 6.949], [7.801, 1.176, 7.695], [9.755, 9.965, 8.408], [1.282, 5.927, 5.672], [8.966, 0.887, 10.425], [6.088, 8.038, 5.068], [9.366, 4.194, 5.055]]}}, "structure_relaxed_by_dft": {"cubic_cell_side_angstrom": 10.593, "positions_angstrom": {"Al": [[7.998, 4.351, 10.41], [6.368, 1.11, 6.832], [1.842, 0.229, 4.92], [3.64, 10.211, 7.598], [0.596, 10.541, 7.57], [4.525, 9.05, 5.4], [7.142, 2.898, 2.515], [5.365, 3.49, 4.701], [9.15, 1.434, 8.71], [4.555, 8.164, 2.221], [1.555, 2.83, 8.289], [6.336, 6.557, 4.167], [9.814, 9.345, 4.884], [10.553, 4.137, 2.099]], "B": [[10.194, 3.75, 9.908], [0.95, 4.911, 6.465], [1.771, 6.935, 10.464], [1.932, 2.25, 3.123], [0.007, 6.722, 1.623], [4.302, 7.921, 8.31], [2.678, 9.045, 3.08], [8.507, 3.969, 4.074], [5.667, 2.676, 0.077], [4.343, 2.312, 2.161], [8.228, 6.449, 2.23], [4.241, 6.583, 10.382], [7.223, 5.419, 7.87], [0.517, 7.439, 8.364], [9.179, 4.589, 6.387], [8.499, 10.312, 0.176], [4.469, 2.067, 8.629], [5.112, 9.079, 10.281], [0.618, 7.182, 5.775], [5.195, 5.47, 6.531], [8.345, 0.233, 2.8], [9.37, 8.912, 9.11], [3.234, 4.125, 6.177], [6.96, 9.083, 5.585], [5.936, 5.92, 1.388], [6.479, 9.845, 1.433]], "O": [[4.273, 6.779, 8.968], [7.638, 1.331, 3.027], [4.692, 2.108, 0.841], [5.173, 5.59, 0.343], [3.363, 10.404, 5.795], [6.085, 6.038, 7.376], [0.753, 7.35, 0.673], [9.876, 7.662, 8.941], [0.452, 5.742, 2.43], [2.1, 10.207, 8.271], [8.955, 3.671, 2.791], [1.178, 2.989, 2.284], [3.205, 2.463, 8.582], [1.523, 1.804, 4.327], [1.679, 9.706, 3.621], [5.436, 6.56, 2.557], [4.579, 9.152, 9.019], [5.317, 2.951, 2.929], [8.456, 9.113, 10.125], [5.9, 2.421, 5.887], [3.005, 8.863, 1.795], [4.08, 8.313, 7.014], [6.869, 3.166, 0.682], [6.058, 10.09, 5.973], [5.48, 5.378, 5.16], [1.581, 6.994, 9.081], [7.141, 3.913, 4.045], [7.955, 4.824, 6.855], [0.658, 7.75, 7.04], [10.33, 4.805, 7.106], [0.88, 3.759, 9.58], [3.589, 3.589, 5.042], [2.957, 6.484, 0.356], [7.5, 5.413, 9.167], [8.264, 9.073, 5.68], [9.076, 3.212, 9.28], [7.933, 6.53, 3.529], [0.008, 7.779, 4.769], [7.324, 5.66, 1.355], [9.243, 7.043, 1.598], [5.888, 10.074, 0.197], [4.865, 0.922, 7.927], [7.85, 10.194, 1.485], [4.939, 7.927, 0.398], [3.774, 8.443, 3.907], [3.209, 1.852, 2.669], [5.506, 2.716, 9.329], [5.901, 9.306, 2.481], [0.383, 10.351, 5.841], [0.261, 1.664, 7.976], [9.275, 10.165, 3.434], [9.714, 4.385, 0.485], [1.89, 3.916, 6.771], [4.024, 4.927, 6.974], [7.816, 1.193, 7.689], [9.776, 9.998, 8.409], [1.272, 5.931, 5.664], [8.977, 0.889, 10.423], [6.113, 8.047, 5.077], [9.372, 4.166, 5.088]]}}, "run_times": ["melt and quench on the learned potential PET-MAD-S 1.6 (with VASP's single points, to correct its pressure), 6 runs (100 atoms): 6,626 to 6,949 s each on 4 vCPUs (AMD EPYC).", "r²SCAN+rVV10 relaxation in VASP, 6 runs (100 atoms): 188 to 558 s each on 16 vCPUs (AMD EPYC, Intel Xeon).", "r²SCAN response to a field in VASP, 4 runs (100 atoms): 695 to 1,172 s each on 16 vCPUs (AMD EPYC, Intel Xeon).", "r²SCAN response to a field in VASP (again, by damped steps, as the Born charges had missed their sum rule) (100 atoms): 1,668 s on 16 vCPUs (AMD EPYC).", "r²SCAN+rVV10 force constants in VASP, 4 runs (100 atoms): 382 to 650 s each on 16 vCPUs (AMD EPYC, Intel Xeon).", "r²SCAN+rVV10 elastic constants in VASP, 6 runs (100 atoms): 567 to 838 s each on 16 vCPUs (AMD EPYC, Intel Xeon).", "HSE06 levels in VASP, 4 runs (100 atoms): 76 to 130 s each on 16 vCPUs (AMD EPYC, Intel Xeon).", "r²SCAN optical spectrum in VASP, 4 runs (100 atoms): 345 to 564 s each on 16 vCPUs (AMD EPYC, Intel Xeon)."]}